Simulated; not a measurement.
{"formula": "Ag2MgSiS4", "space_group": "I-42m", "property": "infrared spectrum", "method": {"name": "r²SCAN, from the harmonic vibrations at Γ and the Born charges", "program": "dft", "known_error": "In our tests of r²SCAN on 200 measured infrared and Raman lines of 41 crystals, half of the frequencies were within 1.6% and nine in ten within 7%, soft ones worst, but no intensity was compared with a measurement."}, "notes": ["By symmetry, the optical modes are 2A1 + 2B1, seen in Raman spectra alone; 4B2 + 6E, seen in both Raman and infrared spectra; and A2, seen in neither.", "Only a few kinds of bond are examined in naming a mode's motion, so it may also stretch others.", "The lines are at their harmonic, transverse frequencies. Stability away from Γ wasn't calculated. Intensities are areas, averaged over directions and for a mole of the formula as it's written. A relative one has the largest as 100, and is null where symmetry forbids the line. Brackets give the direction of the field that is absorbed. Only the main shares of the kinetic energy are given.", "The remaining notes are on the crystal's structure and ground state.", "r²SCAN puts Cu's and Ag's filled d levels too high, so such a compound's gap is typically 0.6 to 1.1 eV too narrow, and can close."], "values": {"infrared_active_lines": 10, "strongest_line_cm-1": 481, "its_intensity_km_per_mol": 1042, "total_intensity_km_per_mol": 2832, "highest_polar_longitudinal_frequency_cm-1": 543, "lines": [{"frequency_cm-1": 50, "symmetry": "E (⊥ c)", "relative_intensity": 0, "raman_active": true, "kinetic_energy": "Ag 72%, S 17%"}, {"frequency_cm-1": 59, "symmetry": "B1", "relative_intensity": null, "raman_active": true, "kinetic_energy": "Ag 91%"}, {"frequency_cm-1": 67, "symmetry": "E (⊥ c)", "relative_intensity": 0, "raman_active": true, "kinetic_energy": "Ag 58%, S 22%"}, {"frequency_cm-1": 149, "symmetry": "B2 (∥ c)", "relative_intensity": 1, "raman_active": true, "kinetic_energy": "Mg 38%, Ag 31%, S 30%"}, {"frequency_cm-1": 173, "symmetry": "B2 (∥ c)", "relative_intensity": 6, "raman_active": true, "kinetic_energy": "S 40%, Si 26%, Mg 19%"}, {"frequency_cm-1": 189, "symmetry": "E (⊥ c)", "relative_intensity": 24, "raman_active": true, "kinetic_energy": "S 75%", "motion": "stretches Ag–S"}, {"frequency_cm-1": 233, "symmetry": "A2", "relative_intensity": null, "raman_active": false, "kinetic_energy": "S 100%", "motion": "turns SiS₄ groups"}, {"frequency_cm-1": 260, "symmetry": "E (⊥ c)", "relative_intensity": 5, "raman_active": true, "kinetic_energy": "S 79%, Si 15%", "motion": "bends SiS₄ groups"}, {"frequency_cm-1": 279, "symmetry": "A1", "relative_intensity": null, "raman_active": true, "kinetic_energy": "S 100%", "motion": "bends SiS₄ groups"}, {"frequency_cm-1": 284, "symmetry": "B1", "relative_intensity": null, "raman_active": true, "kinetic_energy": "S 91%", "motion": "bends SiS₄ groups"}, {"frequency_cm-1": 313, "symmetry": "E (⊥ c)", "relative_intensity": 54, "raman_active": true, "kinetic_energy": "Mg 62%, S 37%", "motion": "stretches Mg–S"}, {"frequency_cm-1": 343, "symmetry": "B2 (∥ c)", "relative_intensity": 8, "raman_active": true, "kinetic_energy": "S 63%, Mg 35%", "motion": "bends SiS₄ groups"}, {"frequency_cm-1": 389, "symmetry": "A1", "relative_intensity": null, "raman_active": true, "kinetic_energy": "S 100%", "motion": "stretches Si–S symmetrically"}, {"frequency_cm-1": 481, "symmetry": "E (⊥ c)", "relative_intensity": 100, "raman_active": true, "kinetic_energy": "Si 63%, S 37%", "motion": "stretches Si–S antisymmetrically"}, {"frequency_cm-1": 504, "symmetry": "B2 (∥ c)", "relative_intensity": 74, "raman_active": true, "kinetic_energy": "Si 65%, S 34%", "motion": "stretches Si–S antisymmetrically"}]}, "structure": {"cell": {"a": 5.467, "c": 11.603}, "sites": [["Ag", "4d", 0, 0.5, 0.25], ["Mg", "2a", 0, 0, 0], ["Si", "2b", 0, 0, 0.5], ["S", "8i", 0.2238, 0.2238, 0.3916]], "relaxed_in": "r²SCAN", "starting_structure": "a calculated one, made by putting other elements into a structure from the Materials Project or the Crystallography Open Database and relaxing it with the learned potential PET-OMat"}, "ground_state": {"method": "r²SCAN", "program": "dft", "energy_above_hull_meV_per_atom": 29, "magnetic_order": "none"}, "notes_on_the_results": {"notes": ["The Born charges, as means over directions and each element's atoms, are 1.00 for Ag, 2.13 for Mg, 2.95 for Si and −1.77 for S. A line's dipole needn't follow from the mean Born charges, since their principal values run from 1.59 to 2.40 for Mg and from −2.69 to −1.21 for S."]}, "run_times": {"this_property": ["r²SCAN DFPT Γ-point phonons, permittivity and Born charges with their ground state (8 atoms, 75 k-points, further k-points of its own for the field's response): 46 s on 4 vCPUs (Intel Xeon 6975P-C)."]}}